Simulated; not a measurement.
{"formula": "Y2Co4AlGe3", "space_group": "P-4m2", "property": "orbital make-up of the electronic states", "method": {"name": "r²SCAN, with Löwdin's projections of the states", "program": "our DFT code", "known_error": "In our tests on 61 crystals, our DFT code and VASP agreed within 0.05 eV on a centre and 1 point on a share nine times in ten, but another choice of orbitals often changes a share by 10 to 60% of itself, and typically moves a centre by 0.1 eV, or by 0.3 for an early metal's d and 0.7 for a metal's p."}, "notes": ["Our DFT code projects the states on free atoms' orbitals, made orthogonal by Löwdin's method, and our own script averages over energy, so counts and shares are approximate.", "A shell's centre is the mean energy of the middle 80% of its filled states, over all its element's atoms, and its marks are the means around their 10% and 90% points. Its count includes its share of the bonds, so a formally empty shell has one too.", "Energies are from the Fermi level, and states are counted down to −12 eV, or −17 for Y 4d, Al 3p, Ge 4s and Ge 4p. A shell may have gaps between its marks, so its centre is a mean and needn't be a level. Weight in a distant band can pull a mark far out, and the centre too.", "Densities of states are of both spins, and are converged to about 5%, except beside narrow peaks and in dips. Those at the Fermi level are averaged over about 0.1 eV, so beside a steep edge they take in its tail.", "The rest of the states lies in shells that aren't named, such as most elements' outer s, or in no orbital, as between the atoms. Most metals' empty p shells aren't projected on, so their neighbours' counts and shares take in part of that weight.", "The d shell of Y is wide enough to take in part of the neighbours' states, so its weight in the filled states and at the Fermi level can be too high.", "The remaining notes are on the crystal's structure and ground state.", "r²SCAN puts the magnetic metals Cr, Fe and Co too low in energy beside many of their compounds, so one that has been made can seem unstable, most of all where that element is among its competing phases.", "r²SCAN can give a metal moments that are too large, or that the real one lacks, and can choose the wrong order."], "caution": "The crystal's structure or ground state is in some doubt; see the notes after the results.", "structure": {"cell": {"a": 3.969, "c": 10.007}, "sites": [["Y", "2g", 0, 0.5, 0.2516], ["Co", "1a", 0, 0, 0], ["Co", "1b", 0.5, 0.5, 0], ["Co", "2g", 0, 0.5, 0.6342], ["Al", "1c", 0.5, 0.5, 0.5], ["Ge", "1d", 0, 0, 0.5], ["Ge", "2g", 0, 0.5, 0.8687]], "relaxed_in": "r²SCAN", "starting_structure": "a guess, made by putting other elements into a known structure and scaling its cell"}, "values": {"filled_shells": {"Y 4d": {"electrons_per_atom": 2.1, "centre_eV": -2.67, "lower_mark_eV": -7.6, "upper_mark_eV": -0.4}, "Co 3d": {"electrons_per_atom": 8.0, "centre_eV": -1.79, "lower_mark_eV": -3.6, "upper_mark_eV": -0.6}, "Al 3p": {"electrons_per_atom": 2.2, "centre_eV": -3.61, "lower_mark_eV": -9.4, "upper_mark_eV": -0.7}, "Ge 4s": {"electrons_per_atom": 1.4, "centre_eV": -9.27, "lower_mark_eV": -10.6, "upper_mark_eV": -5.1}, "Ge 4p": {"electrons_per_atom": 3.1, "centre_eV": -3.46, "lower_mark_eV": -5.6, "upper_mark_eV": -1.1}}, "states_at_the_fermi_level_per_eV_per_atom": 0.71, "mean_states_per_eV_per_atom_in_ranges_from_the_fermi_level": {"−1.5 to 0 eV": 1.23, "−0.3 to 0 eV": 0.68, "0 to 0.3 eV": 0.63, "0 to 1.5 eV": 0.55}, "shares_at_the_fermi_level_percent": {"Co 3d": 54, "Y 4d": 18, "Ge 4p": 14, "Al 3p": 6, "Ge 4s": 1, "the rest": 7}, "states_at_the_fermi_level_per_eV_per_atom_of_its_element": {"Y 4d": 0.65, "Co 3d": 0.96, "Al 3p": 0.45, "Ge 4s": 0.027, "Ge 4p": 0.33}}, "ground_state": {"method": "r²SCAN", "program": "our DFT code", "energy_above_hull_meV_per_atom": 106, "magnetic_order": "antiferromagnetic", "kind_of_order_is_decided_in_this_method": false}, "notes_on_the_results": {"notes": ["Within 1.5 eV of the Fermi level the density of states, per eV and atom and averaged over about 0.1 eV, is highest (1.83) at −1.00 eV. It stays above half of that from −2.23 to −0.63 eV, which reaches beyond those 1.5 eV. Within 1.5 eV of the Fermi level it is lowest (0.36) at the upper end of that range.", "The remaining notes are on the crystal's structure and ground state.", "The magnetic order is undecided, since the lowest states are too close to rank with confidence.", "In its magnetic order, a distortion strains the crystal by up to 0.5% and shifts atoms by up to 0.01 Å, which is averaged out in the structure that is given."]}, "run_times": {"this_property": ["Our DFT code, r²SCAN single point with density of states, with its SCF unconverged (20 atoms, 196 k-points, 1,008-point k-mesh for the density of states, spin-polarised): 14 min on 16 vCPUs (Intel Xeon).", "Our DFT code, r²SCAN single point with density of states (20 atoms, 196 k-points, 1,008-point k-mesh for the density of states, spin-polarised): 11 min on 32 vCPUs (Intel Xeon).", "Together these used 9.6 vCPU-hours."]}}